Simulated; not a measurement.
{"formula": "Ca2PtGe2", "space_group": "P4/mbm", "property": "plasma frequency and Fermi velocity", "method": {"name": "r²SCAN", "program": "The DFT code and BoltzTraP2 26.3.1", "known_error": "In our tests on 28 metals, its plasma frequencies missed the measured ones by 13% in the median and were mostly too high, most of all in the magnets Fe and FeSn, at 1.7 and 2.6 times the measured."}, "notes": ["BoltzTraP2 interpolated the bands from 110 irreducible k-points. The sums over the Fermi surface are at 300 K, without spin–orbit coupling. The plasma frequency is Drude's, unscreened. All electrons are taken to have one mean free path λ, which isn't calculated. Correlations that make electrons heavier are left out."], "caution": "The crystal's structure or ground state is in some doubt; see the notes after the results.", "values": {"plasma_frequency_eV": 3.21, "rms_fermi_velocity_1e5_m_per_s": 6.19, "resistivity_times_mean_free_path_1e-16_ohm_m2": 30.7, "lowest_plasma_frequency_eV": 2.09, "highest_plasma_frequency_eV": 3.65, "resistivity_times_mean_free_path_along_best_axis_1e-16_ohm_m2": 24.8, "resistivity_times_mean_free_path_along_worst_axis_1e-16_ohm_m2": 58.8}, "structure": {"cell": {"a": 6.707, "c": 4.628}, "sites": [["Ca", "4g", 0.1714, 0.6714, 0], ["Pt", "2b", 0, 0, 0.5], ["Ge", "4h", 0.3635, 0.8635, 0.5]], "relaxed_in": "r²SCAN", "starting_structure": "a calculated one from the Alexandria database"}, "ground_state": {"method": "r²SCAN", "program": "dft", "energy_above_hull_meV_per_atom": 63, "magnetic_order": "none"}, "notes_on_the_results": {"notes": ["The plasma frequency is 3.65 eV in the ab plane and 2.09 along c, with a root mean square of 3.21. On their own k-mesh, these sums have 0.22 states per eV and atom at the Fermi level.", "The resistivity times λ is 24.8 × 10⁻¹⁶ Ω m² in the ab plane and 58.8 along c, with a harmonic mean of 30.7.", "The remaining notes are on the crystal's structure and ground state.", "Another structure of this formula, one from OQMD in space group C2/m, lies 62 meV per atom below the crystal."]}, "run_times": {"this_property": ["r²SCAN single point with band energies (10 atoms, 216 k-points, bands at 48 k-points): 26 s on 4 vCPUs (Intel Xeon).", "r²SCAN single point with band energies, 2 runs (10 atoms, 216 k-points): 9 s (bands at 110 k-points) and 26 s (bands at 320 k-points) on 16 vCPUs (Intel Xeon).", "BoltzTraP2, band interpolation and Boltzmann transport, 2 runs (10 atoms, 6 bands): 3 s (48 irreducible k-points) and 3 s (110 irreducible k-points) on 4 vCPUs (AMD EPYC).", "Together these used 11 vCPU-minutes."]}}